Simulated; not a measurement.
{"material": "Y on AlGaAs₂(110)", "family": "semiconductors under one contact", "design": {"semiconductor": "AlGaAs2", "face": "(110)", "contact": "Y"}, "name": "Y on AlGaAs₂(110)", "semiconductor": "AlGaAs2", "semiconductor_face": "(110)", "contact": "Y", "contact_structure": "hcp", "contact_space_group": "P6_3/mmc", "spin": "none, so any magnetic order is left out", "terminating_element": null, "segregated_element": null, "method": "Periodic cells of alternating semiconductor and contact, each with two interfaces and its own orientation of the contact, which takes the strain. The learned potential PET-MAD chose each cell's endings and arrangement. Our DFT code then relaxed all but the semiconductor's middle in r²SCAN (PAW, 480 eV). A barrier joins r²SCAN's Fermi level to the bulk's HSE06 band edges through the electrostatic potential in that middle, with spin–orbit coupling in the valence edge. It and the interface energy are means of the cell's two interfaces. The interface energy is against the bulk semiconductor and the strained contact, whose strain energy is the learned potential's, at the chemical potentials given, which are in the middle of any range that is left free, and against the pure element for any added atoms. That with no reservoir has each cell at the potentials that favour it least, of those that the two crystals allow with the difference between the two mixed elements held as given. A relaxation has settled once its forces are under 0.12 eV/Å and the next step promises under 0.03 eV, or once they are under 0.35 eV/Å and two steps have gained under 0.03 eV.", "check_against_measurements": {"summary": "The calculated electron barriers were compared with 84 published values, for cleanly laid metals and a few silicides on 16 semiconductors, and their difference between two semiconductors under one contact was 0.42 eV off (root mean square), or 0.38 eV without two partly finished cases. Diamond, SiC, GaN and ZnO were then set aside, as their barriers had been 0.6 to 1.2 eV off in separate checks of changing the contact, and on the other eleven it was 0.30 eV off, against 0.58 eV for predicting none, with barriers that were 0.16 eV too low on average, and nearly 0.4 eV on ZnS, ZnTe and CdTe. The difference between two contacts on one III–V crystal was worse than predicting none, and so was that between two nitrides or other such compounds on Si or Ge. On Ge, counting a later comparison, six of the seven contacts that were calculated under 0.35 eV measure 0.49 to 0.60. The ordered alloys, InAs, GaSb, AlSb, AlP, BP, BAs, BeTe, CdSe, the polar faces of CdS, compound contacts on any of these but Si and Ge, hole barriers, interface energies and the effect of changing the face are unchecked.", "properties": {"electron barrier": {"bar": "missed, with an error in a change of 0.42 eV, against a bar of 0.40 and 1.50 for predicting no change, once two partly finished cases are counted", "least_change_taken_as_resolved": "0.45 eV"}}, "failed": {"a barrier's change between two contacts on one III–V crystal": "an error in a change of 0.22 eV, against a bar of 0.40 and 0.17 for predicting no change", "a barrier's change between two nitrides or other such compounds on Si or Ge": "an error in a change of 0.36 eV, against a bar of 0.40 and 0.26 for predicting no change"}}, "notes": ["arsenic's chemical potential is against its layers as r²SCAN relaxed them, which lie much further apart than in grey arsenic", "every interface is clean and at 0 K; the search lets the outer 3 to 4 Å of each crystal mix, which for a reactive metal can take up most or all of the contact, as that may be only 11 Å thick", "the search is short and can miss the lowest arrangement, and the barriers have no image lowering or band bending", "the k-mesh is shifted to leave out the zone's centre, so states at a band's very edge aren't sampled; a negative barrier means that the Fermi level lies in the band, and its size is rough", "VASP supplied the band edges' small steps from the k-mesh to the true extrema, and the spin–orbit shift", "the two mixed elements' chemical potentials differ as the energies of formation of AlAs and GaAs do, or as nearly as the contact allows", "AlGaAs₂ is an ordered crystal, which stands for the alloy with equal parts", "a parent compound's calculated gap is 0.2 to 0.4 eV too narrow, so this crystal's is probably narrower than the real alloy's"], "caution": "Some of these results are doubtful; see the notes after them.", "electron_barrier_eV": 0.58, "hole_barrier_eV": 1.15, "hse06_band_gap_eV": 1.74, "interface_energy_J_per_m2": -2.44, "interface_energy_with_no_reservoir_J_per_m2": -2.29, "values_are": "means over the cells", "cells_without_a_result": 0, "barrier_standard_error_eV": 0.1, "barrier_standard_error_is": "from the 0.14 eV by which such a contact's cells usually scatter", "chemical_potentials_against_the_elements_eV": {"Al": -0.79, "Ga": -0.45, "As": -0.45, "Y": 0.0}, "cells": [{"contact_face": "(0001)", "contact_strains_percent": [3.1, -6.2], "area_angstrom2": 113.8, "formula": "Al35As75Ga35Y51", "electron_barrier_eV": 0.61, "hole_barrier_eV": 1.12, "interface_energy_J_per_m2": -2.5, "rough_electron_barriers_at_the_semiconductors_upper_and_lower_faces_from_the_field_in_its_middle_eV": [0.55, 0.67], "k_mesh": [4, 2, 1], "largest_force_eV_per_angstrom": 0.055, "relaxation_settled": true, "thickest_mixed_layer_angstrom": 4.6, "contact_atoms": 51, "contact_atoms_over_3.6_angstrom_from_the_semiconductors": 10, "structure_from_the_learned_potential": {"lattice_angstrom": [[-8.029, 5.667, 0.0], [-4.015, -11.333, 0.0], [-1.014, 4.13, 42.594]], "species": ["Y", "Y", "Y", "Y", "Y", "Y", "Y", "Y", "Y", "Y", "As", "As", "As", "As", "Ga", "Ga", "As", "Y", "Y", "Y", "Y", "Y", "Y", "Y", "As", "As", "As", "As", "Al", "Al", "Al", "As", "As", "Y", "Y", "Al", "Y", "Al", "As", "As", "As", "As", "Ga", "Ga", "As", "Ga", "Ga", "Ga", "Al", "Al", "Al", "Al", "Al", "As", "As", "As", "As", "As", "Ga", "As", "Ga", "As", "Ga", "As", "Ga", "As", "Ga", "As", "Al", "Al", "Al", "Al", "Al", "As", "As", "As", "As", "As", "Ga", "As", "Ga", "As", "Ga", "As", "Ga", "As", "Ga", "As", "Al", "Al", "Al", "Al", "Al", "As", "As", "As", "As", "As", "Ga", "As", "Ga", "As", "Ga", "As", "Ga", "As", "Ga", "As", "Al", "Al", "Al", "Al", "Al", "As", "As", "As", "As", "As", "Ga", "As", "Ga", "As", "Ga", "As", "Ga", "As", "Ga", "As", "As", "As", "As", "As", "As", "Al", "Al", "Al", "Al", "Al", "Ga", "Ga", "As", "Ga", "Ga", "Ga", "As", "As", "As", "As", "Al", "Al", "As", "As", "As", "Al", "Ga", "Y", "Al", "Y", "Y", "Y", "As", "Al", "Y", "Y", "Y", "Y", "Y", "Y", "Y", "As", "As", "As", "Ga", "Ga", "As", "As", "Y", "Y", "Y", "Y", "Y", "Y", "Y", "Y", "Y", "Y", "Y", "Y", "Y", "Y", "Y", "Y", "Y", "Y", "Y", "Y"], "cartesian_positions_angstrom": [[-9.274, -5.776, -18.895], [-5.87, -6.977, -18.863], [-9.991, -2.162, -18.746], [-4.52, -10.147, -18.73], [-6.472, -3.272, -18.505], [-4.641, 2.26, -18.279], [-3.434, -0.885, -17.903], [-7.414, 0.181, -17.811], [-8.245, 3.344, -18.2], [-3.174, -4.427, -17.949], [-6.334, -9.426, -16.625], [-5.576, -5.308, -16.632], [-10.263, -4.293, -16.691], [-9.756, -0.532, -16.352], [-5.827, -1.488, -16.259], [-6.321, 2.646, -15.988], [-2.174, -2.361, -15.884], [-4.098, -7.658, -15.856], [-7.947, -6.721, -15.641], [-0.442, -0.013, -15.284], [-8.438, -2.621, -15.072], [-4.224, 0.564, -14.707], [-8.569, 1.286, -14.531], [-4.552, -3.483, -14.576], [-7.204, -4.584, -13.511], [-7.254, 3.717, -13.654], [-3.658, -8.933, -13.388], [-7.754, -8.268, -13.259], [-5.885, 1.92, -12.584], [-1.882, 1.428, -12.707], [-2.852, -4.904, -12.433], [-4.543, -1.309, -12.403], [-8.494, -0.998, -12.32], [-9.756, -5.625, -12.374], [-5.804, -6.589, -12.063], [-6.547, -2.728, -11.936], [-1.74, -1.774, -12.165], [-10.588, -2.147, -11.524], [-6.025, 1.492, -10.129], [-2.012, 1.297, -10.191], [-1.922, -4.001, -10.109], [-6.01, -4.252, -10.012], [-4.125, -0.06, -10.13], [-7.977, 5.471, -10.239], [-10.075, -4.11, -10.003], [-8.031, 0.112, -10.07], [-7.988, -5.844, -10.101], [-3.798, -5.639, -9.987], [-6.045, -8.563, -8.09], [-6.034, 2.84, -8.028], [-6.017, -2.837, -8.004], [-2.003, -2.762, -7.971], [-10.016, -2.795, -7.966], [-8.018, -1.392, -8.093], [-4.036, -1.408, -8.059], [-8.007, 4.278, -8.046], [-4.024, -7.091, -8.027], [-8.028, -7.117, -7.996], [-8.029, -5.667, -6.022], [-6.022, 1.422, -6.022], [-8.029, 0.0, -6.022], [-10.037, -4.245, -6.022], [-4.015, -5.667, -6.022], [-6.022, -9.911, -6.022], [-4.015, 0.0, -6.022], [-6.022, -4.245, -6.022], [0.0, 0.0, -6.022], [-2.007, -4.245, -6.022], [-6.022, 2.833, -4.015], [-10.037, -2.833, -4.015], [-6.022, -8.5, -4.015], [-6.022, -2.833, -4.015], [-2.007, -2.833, -4.015], [-8.029, -7.089, -4.015], [-8.029, -1.422, -4.015], [-4.015, -7.089, -4.015], [-4.015, -1.422, -4.015], [-8.029, 4.245, -4.015], [-8.029, -5.667, -2.007], [-6.022, 1.422, -2.007], [-8.029, 0.0, -2.007], [-10.037, -4.245, -2.007], [-4.015, -5.667, -2.007], [-6.022, -9.911, -2.007], [-4.015, 0.0, -2.007], [-6.022, -4.245, -2.007], [0.0, 0.0, -2.007], [-2.007, -4.245, -2.007], [-6.022, 2.833, 0.0], [-10.037, -2.833, 0.0], [-6.022, -8.5, 0.0], [-6.022, -2.833, 0.0], [-2.007, -2.833, 0.0], [-8.029, -7.089, 0.0], [-8.029, -1.422, 0.0], [-4.015, -7.089, 0.0], [-4.015, -1.422, 0.0], [-8.029, 4.245, 0.0], [-8.029, -5.667, 2.007], [-6.022, 1.422, 2.007], [-8.029, 0.0, 2.007], [-10.037, -4.245, 2.007], [-4.015, -5.667, 2.007], [-6.022, -9.911, 2.007], [-4.015, 0.0, 2.007], [-6.022, -4.245, 2.007], [0.0, 0.0, 2.007], [-2.007, -4.245, 2.007], [-6.022, 2.833, 4.015], [-10.037, -2.833, 4.015], [-6.022, -8.5, 4.015], [-6.022, -2.833, 4.015], [-2.007, -2.833, 4.015], [-8.029, -7.089, 4.015], [-8.029, -1.422, 4.015], [-4.015, -7.089, 4.015], [-4.015, -1.422, 4.015], [-8.029, 4.245, 4.015], [-8.029, -5.667, 6.022], [-6.022, 1.422, 6.022], [-8.029, 0.0, 6.022], [-10.037, -4.245, 6.022], [-4.015, -5.667, 6.022], [-6.022, -9.911, 6.022], [-4.015, 0.0, 6.022], [-6.022, -4.245, 6.022], [0.0, 0.0, 6.022], [-2.007, -4.245, 6.022], [-8.035, 4.21, 8.031], [-8.036, -1.474, 7.983], [-8.016, -7.095, 8.035], [-4.025, -7.058, 8.053], [-4.028, -1.419, 8.078], [-10.073, -2.805, 7.953], [-6.015, 2.848, 7.993], [-6.018, -2.849, 8.027], [-2.017, -2.836, 8.033], [-6.011, -8.518, 8.088], [-7.983, 5.617, 10.034], [-8.07, -0.004, 9.905], [-10.117, -4.137, 9.907], [-8.247, -5.678, 10.022], [-3.946, 0.08, 10.035], [-3.983, -5.667, 10.081], [-6.092, 1.525, 10.066], [-6.064, -4.232, 10.094], [-1.926, 1.422, 10.159], [-1.94, -4.1, 10.163], [-7.97, 2.723, 11.929], [-9.268, -6.816, 12.071], [-8.129, -1.502, 12.002], [-4.004, -7.21, 12.223], [-3.862, -1.169, 12.214], [-5.962, -2.725, 12.153], [-7.682, 5.14, 12.595], [-6.39, -5.716, 12.55], [-5.46, -9.374, 12.591], [-6.065, 0.488, 12.643], [-10.092, -3.685, 12.659], [-10.024, 0.463, 12.789], [-3.792, 2.974, 13.156], [-1.778, -1.68, 13.522], [-3.409, 0.867, 14.864], [-4.417, -2.68, 14.7], [-7.86, -2.017, 14.851], [-8.048, 2.146, 15.075], [-4.286, -7.198, 15.147], [-12.159, -5.33, 15.402], [-8.352, -6.45, 15.289], [-9.894, -3.764, 15.682], [-5.932, -0.065, 15.623], [-9.825, -0.054, 15.713], [-5.983, -4.837, 15.664], [-2.18, -1.581, 16.158], [-6.468, -8.534, 16.58], [-6.55, 3.893, 16.622], [-3.242, -4.263, 17.694], [-4.779, 2.606, 18.382], [-10.38, -2.032, 17.99], [-4.227, -0.905, 18.095], [-7.685, 0.218, 18.019], [-6.946, -3.31, 17.99], [-9.877, -5.376, 18.439], [-5.451, -10.019, 18.738], [-6.039, -6.453, 18.4], [-8.578, 3.708, 18.568], [-4.831, -3.032, 20.849], [-9.187, 1.508, 21.001], [-5.569, 0.454, 21.12], [-3.854, -6.241, 20.859], [-8.35, -1.792, 20.76], [-6.862, -8.455, 21.512], [-11.31, -3.97, 21.33], [-7.795, -5.154, 21.169], [-2.081, -0.692, 21.627], [-6.55, 3.853, 21.62]]}, "structure_relaxed_in_r2scan": {"lattice_angstrom": [[-8.029, 5.667, 0.0], [-4.015, -11.333, 0.0], [-0.956, 4.233, 42.559]], "species": ["Y", "Y", "Y", "Y", "Y", "Y", "Y", "Y", "Y", "Y", "As", "As", "As", "As", "Ga", "Ga", "As", "Y", "Y", "Y", "Y", "Y", "Y", "Y", "As", "As", "As", "As", "Al", "Al", "Al", "As", "As", "Y", "Y", "Al", "Y", "Al", "As", "As", "As", "As", "Ga", "Ga", "As", "Ga", "Ga", "Ga", "Al", "Al", "Al", "Al", "Al", "As", "As", "As", "As", "As", "Ga", "As", "Ga", "As", "Ga", "As", "Ga", "As", "Ga", "As", "Al", "Al", "Al", "Al", "Al", "As", "As", "As", "As", "As", "Ga", "As", "Ga", "As", "Ga", "As", "Ga", "As", "Ga", "As", "Al", "Al", "Al", "Al", "Al", "As", "As", "As", "As", "As", "Ga", "As", "Ga", "As", "Ga", "As", "Ga", "As", "Ga", "As", "Al", "Al", "Al", "Al", "Al", "As", "As", "As", "As", "As", "Ga", "As", "Ga", "As", "Ga", "As", "Ga", "As", "Ga", "As", "As", "As", "As", "As", "As", "Al", "Al", "Al", "Al", "Al", "Ga", "Ga", "As", "Ga", "Ga", "Ga", "As", "As", "As", "As", "Al", "Al", "As", "As", "As", "Al", "Ga", "Y", "Al", "Y", "Y", "Y", "As", "Al", "Y", "Y", "Y", "Y", "Y", "Y", "Y", "As", "As", "As", "Ga", "Ga", "As", "As", "Y", "Y", "Y", "Y", "Y", "Y", "Y", "Y", "Y", "Y", "Y", "Y", "Y", "Y", "Y", "Y", "Y", "Y", "Y", "Y"], "cartesian_positions_angstrom": [[-9.365, -5.842, -18.823], [-5.836, -6.948, -18.844], [-10.048, -2.139, -18.763], [-4.559, -10.124, -18.798], [-6.547, -3.338, -18.499], [-4.629, 2.25, -18.254], [-3.33, -0.844, -17.89], [-7.44, 0.171, -17.786], [-8.266, 3.32, -18.263], [-3.201, -4.361, -17.905], [-6.302, -9.402, -16.586], [-5.555, -5.31, -16.585], [-10.271, -4.207, -16.672], [-9.746, -0.504, -16.333], [-5.777, -1.528, -16.337], [-6.329, 2.747, -16.016], [-2.175, -2.298, -15.788], [-4.077, -7.616, -15.785], [-7.901, -6.754, -15.646], [-0.386, -0.012, -15.322], [-8.431, -2.583, -15.053], [-4.254, 0.572, -14.689], [-8.544, 1.322, -14.524], [-4.572, -3.472, -14.539], [-7.202, -4.578, -13.506], [-7.23, 3.706, -13.65], [-3.676, -8.956, -13.333], [-7.741, -8.269, -13.22], [-5.866, 1.952, -12.55], [-1.881, 1.436, -12.686], [-2.795, -4.937, -12.489], [-4.592, -1.353, -12.38], [-8.538, -0.992, -12.304], [-9.698, -5.69, -12.369], [-5.744, -6.584, -12.096], [-6.595, -2.758, -11.929], [-1.779, -1.816, -12.293], [-10.582, -2.191, -11.485], [-6.016, 1.486, -10.122], [-2.008, 1.284, -10.176], [-1.949, -3.978, -10.117], [-5.972, -4.251, -10.012], [-4.117, -0.081, -10.128], [-7.998, 5.44, -10.249], [-10.076, -4.153, -9.994], [-8.056, 0.144, -10.075], [-7.973, -5.783, -10.066], [-3.769, -5.688, -10.02], [-6.044, -8.565, -8.107], [-6.03, 2.849, -8.036], [-6.021, -2.835, -8.011], [-2.005, -2.761, -7.982], [-10.022, -2.808, -7.981], [-8.025, -1.383, -8.094], [-4.041, -1.408, -8.04], [-8.011, 4.281, -8.029], [-4.026, -7.097, -8.004], [-8.02, -7.103, -7.999], [-8.029, -5.667, -6.022], [-6.022, 1.422, -6.022], [-8.029, 0.0, -6.022], [-10.037, -4.245, -6.022], [-4.015, -5.667, -6.022], [-6.022, -9.911, -6.022], [-4.015, 0.0, -6.022], [-6.022, -4.245, -6.022], [0.0, 0.0, -6.022], [-2.007, -4.245, -6.022], [-6.022, 2.833, -4.015], [-10.037, -2.833, -4.015], [-6.022, -8.5, -4.015], [-6.022, -2.833, -4.015], [-2.007, -2.833, -4.015], [-8.029, -7.089, -4.015], [-8.029, -1.422, -4.015], [-4.015, -7.089, -4.015], [-4.015, -1.422, -4.015], [-8.029, 4.245, -4.015], [-8.029, -5.667, -2.007], [-6.022, 1.422, -2.007], [-8.029, 0.0, -2.007], [-10.037, -4.245, -2.007], [-4.015, -5.667, -2.007], [-6.022, -9.911, -2.007], [-4.015, 0.0, -2.007], [-6.022, -4.245, -2.007], [0.0, 0.0, -2.007], [-2.007, -4.245, -2.007], [-6.022, 2.833, 0.0], [-10.037, -2.833, 0.0], [-6.022, -8.5, 0.0], [-6.022, -2.833, 0.0], [-2.007, -2.833, 0.0], [-8.029, -7.089, 0.0], [-8.029, -1.422, 0.0], [-4.015, -7.089, 0.0], [-4.015, -1.422, 0.0], [-8.029, 4.245, 0.0], [-8.029, -5.667, 2.007], [-6.022, 1.422, 2.007], [-8.029, 0.0, 2.007], [-10.037, -4.245, 2.007], [-4.015, -5.667, 2.007], [-6.022, -9.911, 2.007], [-4.015, 0.0, 2.007], [-6.022, -4.245, 2.007], [0.0, 0.0, 2.007], [-2.007, -4.245, 2.007], [-6.022, 2.833, 4.015], [-10.037, -2.833, 4.015], [-6.022, -8.5, 4.015], [-6.022, -2.833, 4.015], [-2.007, -2.833, 4.015], [-8.029, -7.089, 4.015], [-8.029, -1.422, 4.015], [-4.015, -7.089, 4.015], [-4.015, -1.422, 4.015], [-8.029, 4.245, 4.015], [-8.029, -5.667, 6.022], [-6.022, 1.422, 6.022], [-8.029, 0.0, 6.022], [-10.037, -4.245, 6.022], [-4.015, -5.667, 6.022], [-6.022, -9.911, 6.022], [-4.015, 0.0, 6.022], [-6.022, -4.245, 6.022], [0.0, 0.0, 6.022], [-2.007, -4.245, 6.022], [-8.029, 4.238, 8.032], [-8.033, -1.483, 7.964], [-8.008, -7.103, 8.01], [-4.024, -7.026, 8.066], [-4.02, -1.404, 8.071], [-10.081, -2.799, 7.966], [-6.019, 2.855, 7.993], [-6.006, -2.852, 8.04], [-2.004, -2.82, 8.033], [-6.002, -8.51, 8.097], [-7.992, 5.679, 10.032], [-8.075, -0.029, 9.88], [-10.054, -4.168, 9.889], [-8.22, -5.758, 10.055], [-3.937, 0.097, 10.034], [-3.971, -5.649, 10.12], [-6.117, 1.476, 10.02], [-6.068, -4.246, 10.091], [-1.937, 1.473, 10.173], [-1.911, -4.109, 10.142], [-8.01, 2.716, 11.97], [-9.268, -6.763, 12.19], [-8.124, -1.426, 12.001], [-4.024, -7.215, 12.204], [-3.906, -1.254, 12.138], [-6.024, -2.709, 12.115], [-7.716, 5.154, 12.534], [-6.413, -5.709, 12.577], [-5.409, -9.434, 12.662], [-5.972, 0.599, 12.651], [-10.108, -3.667, 12.638], [-10.071, 0.479, 12.805], [-3.833, 2.88, 13.111], [-1.801, -1.568, 13.506], [-3.371, 0.896, 14.941], [-4.443, -2.608, 14.639], [-7.814, -2.047, 14.788], [-8.052, 2.189, 15.03], [-4.279, -7.209, 15.129], [-12.146, -5.309, 15.318], [-8.323, -6.455, 15.277], [-9.826, -3.804, 15.729], [-5.934, -0.021, 15.608], [-9.767, -0.1, 15.684], [-5.931, -4.841, 15.635], [-2.175, -1.601, 16.16], [-6.449, -8.472, 16.602], [-6.565, 3.919, 16.606], [-3.214, -4.271, 17.611], [-4.833, 2.546, 18.335], [-10.38, -2.042, 17.97], [-4.265, -0.971, 18.07], [-7.673, 0.2, 17.997], [-7.058, -3.327, 17.89], [-9.865, -5.417, 18.455], [-5.493, -10.003, 18.732], [-6.056, -6.386, 18.424], [-8.566, 3.689, 18.57], [-4.907, -3.209, 20.769], [-9.159, 1.464, 20.978], [-5.506, 0.39, 21.088], [-3.761, -6.322, 20.793], [-8.336, -1.836, 20.752], [-6.844, -8.432, 21.482], [-11.308, -4.028, 21.332], [-7.846, -5.164, 21.194], [-2.101, -0.778, 21.57], [-6.542, 3.756, 21.637]]}}, {"contact_face": "(0001)", "contact_strains_percent": [3.0, -6.1], "area_angstrom2": 113.8, "formula": "Al35As74Ga35Y50", "electron_barrier_eV": 0.55, "hole_barrier_eV": 1.18, "interface_energy_J_per_m2": -2.37, "rough_electron_barriers_at_the_semiconductors_upper_and_lower_faces_from_the_field_in_its_middle_eV": [0.43, 0.68], "k_mesh": [4, 2, 1], "largest_force_eV_per_angstrom": 0.071, "relaxation_settled": true, "thickest_mixed_layer_angstrom": 7.6, "contact_atoms": 50, "contact_atoms_over_3.6_angstrom_from_the_semiconductors": 3, "structure_from_the_learned_potential": {"lattice_angstrom": [[4.015, 5.667, 0.0], [-12.044, 11.333, 0.0], [4.693, -0.083, 42.154]], "species": ["As", "Y", "Y", "Y", "Y", "Y", "Y", "Y", "Y", "Y", "Ga", "As", "Ga", "Ga", "Y", "Y", "Y", "Y", "Y", "Y", "As", "Al", "As", "As", "As", "Al", "As", "Y", "Al", "Y", "Y", "As", "Al", "As", "Al", "Y", "Y", "As", "Ga", "As", "As", "As", "As", "Ga", "Ga", "Ga", "Ga", "Al", "Al", "Al", "Al", "Al", "As", "As", "As", "As", "As", "Ga", "As", "Ga", "As", "Ga", "As", "Ga", "As", "Ga", "As", "Al", "Al", "Al", "Al", "Al", "As", "As", "As", "As", "As", "Ga", "As", "Ga", "As", "Ga", "As", "Ga", "As", "Ga", "As", "Al", "Al", "Al", "Al", "Al", "As", "As", "As", "As", "As", "Ga", "As", "Ga", "As", "Ga", "As", "Ga", "As", "Ga", "As", "Al", "Al", "Al", "Al", "Al", "As", "As", "As", "As", "As", "Ga", "As", "Ga", "As", "Ga", "As", "Ga", "As", "Ga", "As", "As", "As", "As", "As", "Al", "Al", "Al", "As", "Al", "Al", "Ga", "Ga", "Ga", "Ga", "As", "As", "As", "Ga", "As", "As", "Y", "As", "As", "Al", "Al", "Y", "Al", "As", "Al", "Al", "Ga", "Y", "Y", "Y", "Y", "Y", "Y", "Y", "Y", "As", "Y", "As", "As", "As", "As", "As", "As", "Y", "Y", "Y", "Y", "Y", "Y", "Y", "Y", "Y", "Ga", "Y", "Y", "Y", "Y", "Y", "Y", "Y", "Y", "Y", "Y"], "cartesian_positions_angstrom": [[-4.033, 10.801, -19.244], [-1.126, 9.769, -18.562], [-8.192, 15.09, -18.576], [-1.236, 3.547, -18.643], [-10.695, 12.714, -17.965], [-2.198, 6.629, -18.233], [1.368, 6.179, -18.129], [-4.529, 13.511, -18.019], [-7.444, 11.321, -18.302], [-4.968, 8.494, -17.779], [-4.5, 5.897, -16.489], [-0.941, 2.005, -16.235], [-9.716, 10.259, -16.571], [3.61, 5.212, -15.973], [-3.259, 10.704, -15.653], [0.48, 8.9, -15.565], [-7.649, 13.766, -15.712], [0.776, 4.056, -15.249], [-7.191, 9.799, -14.916], [-2.208, 6.802, -14.764], [-5.541, 12.189, -14.618], [-5.284, 7.475, -14.558], [-9.93, 13.012, -14.135], [0.519, 6.494, -13.851], [-1.991, 9.457, -13.511], [-10.296, 10.509, -13.887], [-2.141, 4.196, -13.381], [-0.779, 1.355, -13.315], [-4.313, 5.516, -12.847], [-3.705, 12.724, -12.411], [-7.504, 12.769, -12.458], [-8.197, 9.942, -12.294], [-0.144, 4.754, -12.187], [-8.093, 15.732, -12.124], [1.841, 3.082, -12.072], [-4.065, 8.47, -11.794], [-0.034, 8.282, -11.716], [2.105, 7.163, -10.145], [-4.095, 5.556, -10.226], [-5.927, 12.694, -10.137], [-6.059, 7.142, -10.086], [-9.978, 12.801, -10.122], [-2.102, 7.169, -10.033], [-4.023, 10.993, -10.153], [-7.96, 16.966, -10.018], [-7.986, 11.175, -10.016], [0.02, 5.688, -9.935], [-6.034, 14.081, -8.089], [-1.998, 2.825, -8.061], [-6.028, 8.457, -8.03], [-10.01, 14.17, -8.04], [-2.031, 8.503, -7.996], [-4.02, 4.243, -8.097], [-7.997, 15.563, -8.027], [0.012, 4.242, -8.005], [-8.056, 9.841, -8.015], [-4.036, 9.888, -7.98], [-8.029, 11.333, -6.022], [-6.022, 12.756, -6.022], [-4.015, 5.667, -6.022], [-2.007, 7.089, -6.022], [-4.015, 11.333, -6.022], [-6.022, 7.089, -6.022], [4.015, 5.667, -6.022], [-10.037, 12.756, -6.022], [0.0, 5.667, -6.022], [2.007, 7.089, -6.022], [-6.022, 14.167, -4.015], [-2.007, 8.5, -4.015], [-6.022, 8.5, -4.015], [2.007, 2.833, -4.015], [-2.007, 2.833, -4.015], [-8.029, 9.911, -4.015], [-4.015, 4.245, -4.015], [-4.015, 9.911, -4.015], [-8.029, 15.578, -4.015], [0.0, 4.245, -4.015], [-8.029, 11.333, -2.007], [-6.022, 12.756, -2.007], [-4.015, 5.667, -2.007], [-2.007, 7.089, -2.007], [-4.015, 11.333, -2.007], [-6.022, 7.089, -2.007], [4.015, 5.667, -2.007], [-10.037, 12.756, -2.007], [0.0, 5.667, -2.007], [2.007, 7.089, -2.007], [-6.022, 14.167, 0.0], [-2.007, 8.5, 0.0], [-6.022, 8.5, 0.0], [2.007, 2.833, 0.0], [-2.007, 2.833, 0.0], [-8.029, 9.911, 0.0], [-4.015, 4.245, 0.0], [-4.015, 9.911, 0.0], [-8.029, 15.578, 0.0], [0.0, 4.245, 0.0], [-8.029, 11.333, 2.007], [-6.022, 12.756, 2.007], [-4.015, 5.667, 2.007], [-2.007, 7.089, 2.007], [-4.015, 11.333, 2.007], [-6.022, 7.089, 2.007], [4.015, 5.667, 2.007], [-10.037, 12.756, 2.007], [0.0, 5.667, 2.007], [2.007, 7.089, 2.007], [-6.022, 14.167, 4.015], [-2.007, 8.5, 4.015], [-6.022, 8.5, 4.015], [2.007, 2.833, 4.015], [-2.007, 2.833, 4.015], [-8.029, 9.911, 4.015], [-4.015, 4.245, 4.015], [-4.015, 9.911, 4.015], [-8.029, 15.578, 4.015], [0.0, 4.245, 4.015], [-8.029, 11.333, 6.022], [-6.022, 12.756, 6.022], [-4.015, 5.667, 6.022], [-2.007, 7.089, 6.022], [-4.015, 11.333, 6.022], [-6.022, 7.089, 6.022], [4.015, 5.667, 6.022], [-10.037, 12.756, 6.022], [0.0, 5.667, 6.022], [2.007, 7.089, 6.022], [-8.01, 15.511, 7.885], [-3.999, 4.201, 8.021], [-3.978, 9.84, 8.034], [-0.057, 4.333, 8.091], [-10.117, 14.263, 7.968], [-1.98, 8.446, 8.052], [-1.968, 2.804, 8.069], [-8.054, 9.905, 8.171], [-6.009, 14.1, 8.01], [-6.024, 8.482, 8.064], [-7.843, 17.011, 9.7], [-4.017, 5.649, 9.973], [-4.065, 11.22, 10.029], [-8.109, 11.456, 10.188], [-10.001, 13.038, 10.077], [2.048, 7.025, 10.124], [-6.042, 12.639, 9.952], [0.02, 5.543, 10.276], [-6.022, 7.085, 10.159], [-2.062, 7.177, 10.181], [-8.308, 8.66, 11.152], [-7.085, 15.455, 11.52], [-4.261, 4.24, 11.987], [-2.519, 8.768, 12.252], [0.21, 4.117, 12.386], [0.059, 1.043, 12.349], [1.641, 8.304, 12.366], [-4.34, 10.435, 12.458], [-9.451, 14.198, 12.532], [-9.13, 11.291, 12.606], [-5.499, 7.868, 12.613], [-2.073, 5.88, 12.761], [-6.842, 15.059, 14.222], [-6.742, 10.363, 14.038], [-3.504, 12.323, 14.665], [-0.424, 8.832, 14.58], [1.338, 5.803, 14.798], [-3.814, 8.105, 15.061], [-0.915, 3.244, 15.022], [-11.982, 11.791, 15.108], [-9.302, 12.578, 15.374], [-1.592, 6.185, 15.621], [-6.293, 12.721, 15.633], [-2.174, 10.248, 16.264], [-6.366, 8.839, 16.368], [1.472, 3.498, 16.514], [1.215, 7.915, 16.993], [-9.014, 8.81, 17.556], [-0.187, 1.272, 17.852], [-1.464, 7.984, 18.128], [-8.616, 14.489, 18.473], [-3.325, 5.029, 17.554], [-6.71, 11.389, 18.084], [-2.175, 12.375, 18.191], [-4.195, 9.593, 18.321], [0.258, 5.18, 18.336], [-9.564, 11.615, 18.622], [1.592, 8.787, 20.493], [-0.952, 6.414, 21.506], [-3.971, 6.86, 20.593], [-1.773, 9.729, 21.104], [-5.226, 9.821, 21.474], [-10.225, 9.874, 20.968], [-3.966, 12.833, 20.838], [-7.691, 12.273, 21.196], [1.031, 2.101, 21.068], [2.37, 5.403, 20.924]]}, "structure_relaxed_in_r2scan": {"lattice_angstrom": [[4.015, 5.667, 0.0], [-12.044, 11.333, 0.0], [4.676, -0.086, 42.132]], "species": ["As", "Y", "Y", "Y", "Y", "Y", "Y", "Y", "Y", "Y", "Ga", "As", "Ga", "Ga", "Y", "Y", "Y", "Y", "Y", "Y", "As", "Al", "As", "As", "As", "Al", "As", "Y", "Al", "Y", "Y", "As", "Al", "As", "Al", "Y", "Y", "As", "Ga", "As", "As", "As", "As", "Ga", "Ga", "Ga", "Ga", "Al", "Al", "Al", "Al", "Al", "As", "As", "As", "As", "As", "Ga", "As", "Ga", "As", "Ga", "As", "Ga", "As", "Ga", "As", "Al", "Al", "Al", "Al", "Al", "As", "As", "As", "As", "As", "Ga", "As", "Ga", "As", "Ga", "As", "Ga", "As", "Ga", "As", "Al", "Al", "Al", "Al", "Al", "As", "As", "As", "As", "As", "Ga", "As", "Ga", "As", "Ga", "As", "Ga", "As", "Ga", "As", "Al", "Al", "Al", "Al", "Al", "As", "As", "As", "As", "As", "Ga", "As", "Ga", "As", "Ga", "As", "Ga", "As", "Ga", "As", "As", "As", "As", "As", "Al", "Al", "Al", "As", "Al", "Al", "Ga", "Ga", "Ga", "Ga", "As", "As", "As", "Ga", "As", "As", "Y", "As", "As", "Al", "Al", "Y", "Al", "As", "Al", "Al", "Ga", "Y", "Y", "Y", "Y", "Y", "Y", "Y", "Y", "As", "Y", "As", "As", "As", "As", "As", "As", "Y", "Y", "Y", "Y", "Y", "Y", "Y", "Y", "Y", "Ga", "Y", "Y", "Y", "Y", "Y", "Y", "Y", "Y", "Y", "Y"], "cartesian_positions_angstrom": [[-4.047, 10.75, -19.28], [-1.148, 9.786, -18.583], [-8.457, 15.064, -18.609], [-1.166, 3.515, -18.68], [-10.674, 12.627, -17.971], [-2.123, 6.641, -18.182], [1.374, 6.19, -18.156], [-4.317, 13.394, -17.845], [-7.25, 11.408, -18.256], [-4.89, 8.496, -17.693], [-4.513, 5.889, -16.474], [-0.924, 1.99, -16.242], [-9.654, 10.165, -16.741], [3.593, 5.238, -15.966], [-3.193, 10.644, -15.569], [0.462, 8.854, -15.602], [-7.624, 13.858, -15.713], [0.799, 4.075, -15.332], [-7.232, 9.825, -14.918], [-2.218, 6.725, -14.788], [-5.534, 12.192, -14.657], [-5.342, 7.493, -14.601], [-9.915, 12.993, -14.128], [0.525, 6.475, -13.856], [-1.979, 9.326, -13.474], [-10.348, 10.475, -13.956], [-2.187, 4.184, -13.38], [-0.774, 1.364, -13.341], [-4.398, 5.492, -12.949], [-3.71, 12.764, -12.436], [-7.458, 12.824, -12.484], [-8.218, 9.976, -12.277], [-0.156, 4.744, -12.227], [-8.09, 15.766, -12.104], [1.86, 3.081, -12.09], [-4.126, 8.458, -11.824], [-0.029, 8.257, -11.705], [2.093, 7.167, -10.119], [-4.109, 5.532, -10.264], [-5.937, 12.675, -10.114], [-6.076, 7.129, -10.067], [-9.98, 12.822, -10.118], [-2.13, 7.173, -10.041], [-4.02, 11.01, -10.126], [-7.974, 16.994, -10.006], [-8.014, 11.185, -10.027], [-0.011, 5.671, -9.959], [-6.04, 14.083, -8.095], [-2.011, 2.834, -8.063], [-6.032, 8.468, -8.04], [-10.014, 14.18, -8.047], [-2.031, 8.501, -8.013], [-4.029, 4.256, -8.079], [-7.996, 15.577, -8.016], [0.004, 4.248, -7.994], [-8.062, 9.855, -8.009], [-4.034, 9.887, -7.96], [-8.029, 11.333, -6.022], [-6.022, 12.756, -6.022], [-4.015, 5.667, -6.022], [-2.007, 7.089, -6.022], [-4.015, 11.333, -6.022], [-6.022, 7.089, -6.022], [4.015, 5.667, -6.022], [-10.037, 12.756, -6.022], [0.0, 5.667, -6.022], [2.007, 7.089, -6.022], [-6.022, 14.167, -4.015], [-2.007, 8.5, -4.015], [-6.022, 8.5, -4.015], [2.007, 2.833, -4.015], [-2.007, 2.833, -4.015], [-8.029, 9.911, -4.015], [-4.015, 4.245, -4.015], [-4.015, 9.911, -4.015], [-8.029, 15.578, -4.015], [0.0, 4.245, -4.015], [-8.029, 11.333, -2.007], [-6.022, 12.756, -2.007], [-4.015, 5.667, -2.007], [-2.007, 7.089, -2.007], [-4.015, 11.333, -2.007], [-6.022, 7.089, -2.007], [4.015, 5.667, -2.007], [-10.037, 12.756, -2.007], [0.0, 5.667, -2.007], [2.007, 7.089, -2.007], [-6.022, 14.167, 0.0], [-2.007, 8.5, 0.0], [-6.022, 8.5, 0.0], [2.007, 2.833, 0.0], [-2.007, 2.833, 0.0], [-8.029, 9.911, 0.0], [-4.015, 4.245, 0.0], [-4.015, 9.911, 0.0], [-8.029, 15.578, 0.0], [0.0, 4.245, 0.0], [-8.029, 11.333, 2.007], [-6.022, 12.756, 2.007], [-4.015, 5.667, 2.007], [-2.007, 7.089, 2.007], [-4.015, 11.333, 2.007], [-6.022, 7.089, 2.007], [4.015, 5.667, 2.007], [-10.037, 12.756, 2.007], [0.0, 5.667, 2.007], [2.007, 7.089, 2.007], [-6.022, 14.167, 4.015], [-2.007, 8.5, 4.015], [-6.022, 8.5, 4.015], [2.007, 2.833, 4.015], [-2.007, 2.833, 4.015], [-8.029, 9.911, 4.015], [-4.015, 4.245, 4.015], [-4.015, 9.911, 4.015], [-8.029, 15.578, 4.015], [0.0, 4.245, 4.015], [-8.029, 11.333, 6.022], [-6.022, 12.756, 6.022], [-4.015, 5.667, 6.022], [-2.007, 7.089, 6.022], [-4.015, 11.333, 6.022], [-6.022, 7.089, 6.022], [4.015, 5.667, 6.022], [-10.037, 12.756, 6.022], [0.0, 5.667, 6.022], [2.007, 7.089, 6.022], [-7.998, 15.532, 7.896], [-3.997, 4.19, 8.003], [-3.983, 9.848, 8.03], [-0.056, 4.343, 8.076], [-10.109, 14.279, 7.979], [-1.989, 8.448, 8.058], [-1.96, 2.797, 8.083], [-8.034, 9.923, 8.124], [-5.992, 14.118, 8.017], [-6.028, 8.479, 8.066], [-7.788, 17.082, 9.688], [-4.031, 5.633, 9.954], [-4.081, 11.221, 10.044], [-8.145, 11.518, 10.139], [-9.985, 13.134, 10.101], [2.039, 7.04, 10.124], [-6.03, 12.648, 9.939], [0.02, 5.553, 10.288], [-6.028, 7.059, 10.12], [-2.078, 7.155, 10.166], [-8.286, 8.723, 11.094], [-6.923, 15.525, 11.462], [-4.301, 4.225, 11.958], [-2.511, 8.712, 12.214], [0.229, 4.136, 12.403], [0.033, 1.007, 12.364], [1.611, 8.302, 12.358], [-4.358, 10.339, 12.435], [-9.491, 14.314, 12.688], [-9.122, 11.361, 12.552], [-5.537, 7.832, 12.57], [-2.114, 5.826, 12.768], [-6.768, 15.094, 14.151], [-6.792, 10.289, 14.051], [-3.486, 12.27, 14.667], [-0.468, 8.805, 14.583], [1.384, 5.748, 14.801], [-3.816, 8.113, 15.02], [-0.946, 3.224, 14.996], [-11.947, 11.802, 15.12], [-9.248, 12.638, 15.358], [-1.602, 6.145, 15.639], [-6.236, 12.707, 15.454], [-2.237, 10.166, 16.322], [-6.342, 8.808, 16.362], [1.41, 3.499, 16.535], [1.191, 7.904, 17.01], [-9.04, 8.889, 17.442], [-0.182, 1.275, 17.863], [-1.47, 7.954, 18.185], [-8.675, 14.55, 18.518], [-3.36, 5.026, 17.526], [-6.703, 11.508, 17.953], [-2.233, 12.333, 18.161], [-4.289, 9.538, 18.442], [0.239, 5.154, 18.42], [-9.537, 11.652, 18.623], [1.598, 8.827, 20.465], [-0.978, 6.471, 21.548], [-3.983, 6.827, 20.641], [-1.796, 9.758, 21.09], [-5.177, 9.778, 21.716], [-10.261, 9.88, 20.857], [-4.014, 12.797, 20.771], [-7.658, 12.184, 21.146], [1.019, 2.137, 21.052], [2.342, 5.463, 20.958]]}}], "notes_on_the_results": {"notes": ["in cell 1 the two interfaces together are rich in the semiconductor's anions, as the search could choose among a face's endings and add atoms; a real contact with fewer to draw on could have another barrier", "in all of its cells the two crystals have mixed, so the interface isn't abrupt: the barrier there is that of the mixed layer found, and not of the contact's own crystal and face, and the interface energy includes the heat of that reaction, as far as this thin cell and short search let it go", "the search could add or remove atoms at the chemical potentials given, as if from a reservoir, and the interface energy includes what that gained; had the two crystals been their only source, with pure elements left over or the alloy's proportions shifted, the same cells would give −2.29 J/m², or less if those elements reacted in turn", "in cell 2 the thin contact has sheared, changed its structure or lost its order, as most atoms in its middle have left its crystal's sites, and the interface energy includes what that gained"]}, "run_times": ["structure search with the learned potential PET-MAD, 2 runs (194 to 196 atoms): 936 to 958 s each on 16 vCPUs (AMD EPYC).", "r²SCAN relaxation in our DFT code, 2 runs (194 to 196 atoms): 446 to 541 s each on 60 vCPUs (AMD EPYC).", "r²SCAN single point in our DFT code (196 atoms): 929 s on 60 vCPUs (Intel Xeon).", "r²SCAN single point in our DFT code (194 atoms): 208 s on 60 vCPUs (AMD EPYC)."]}